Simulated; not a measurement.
{"formula": "La0.2Ca0.8Mg2Ni9", "space_group": "R-3m", "property": "random alloy", "of": {"alloy": "La1-xCaxMg2Ni9", "x": 0.8}, "method": {"name": "r²SCAN on a special quasirandom cell of 120 atoms, at 0 K and without the entropy of mixing", "program": "The DFT code, and icet 4.0 for the arrangement", "known_error": "We have no test on such alloys, and in our tests on eight alloys of two metals, the mixing energy missed the measured or fitted one by 17 meV per atom on average, and by 48 in Cu–Au."}, "notes": ["In our tests two codes' mixing energies differed by up to 1.3 meV per atom, which here would be 0.10 eV in the interaction parameter.", "In our tests on metals, r²SCAN made strong magnets' moments 14% too large on average, and gave moments to many that have no magnetic order, which can also shift a mixing energy.", "The cell holds only 2 La atoms, so it is a rough stand-in for a random alloy."], "values": {"mixing_energy_meV_per_atom": 0.6, "interaction_parameter_eV_per_shared_site": 0.045, "formation_energy_eV_per_atom": -0.138, "net_spin_moment_μB_per_atom": 0.31, "mean_sizes_of_spin_moments_in_atomic_spheres_μB": {"La": 0.07, "Ni": 0.48}, "density_g_per_cm3": 6.71, "volume_Å3_per_atom": 13.12, "volume_above_vegards_law_percent": 0.0}, "structure": {"cell": {"a": 4.831, "c": 23.375}, "sites": [[{"La": 0.2, "Ca": 0.8}, "3a", 0, 0, 0], ["Mg", "6c", 0, 0, 0.1438], ["Ni", "3b", 0, 0, 0.5], ["Ni", "6c", 0, 0, 0.3336], ["Ni", "18h", 0.1653, 0.8347, 0.2489]], "relaxed_in": "r²SCAN", "starting_structure": "one between the relaxed LaMg2Ni9 and CaMg2Ni9, both begun in the structure of LaMg2Ni9, which is a measured one from the Crystallography Open Database"}, "ground_state": {"method": "r²SCAN", "program": "dft", "energy_above_hull_meV_per_atom": 1}, "notes_on_the_results": {"notes": ["The mixing energy takes the end members on the cell's own k-points, and would be 0.7 meV per atom with them on their usual meshes. In our tests on small cells of metals, the k-points left errors of up to 4 meV per atom in the mixing energy.", "The cell's spins were started in the ferromagnetic order that was found for CaMg2Ni9, but any on La as they lie in LaMg2Ni9. No other start was tried, so a lower state may exist, and a real alloy's spins may be disordered. The mixing energy is taken from each end member's own lowest state, which for LaMg2Ni9 is ferromagnetic.", "The structure is the supercell's average, in LaMg2Ni9's symmetry, and the atoms lie up to 0.04 Å from its sites. A learned potential took the relaxation's first steps, and DFT finished it.", "The formation energy is relative to fcc Ca, double hcp La, hcp Mg and ferromagnetic fcc Ni."]}, "run_times": {"this_property": ["The learned potential PET-OMat, first guess at the structure, which DFT may not use, 2 runs (12 atoms): 8 to 10 s each on 4 vCPUs (Intel Xeon).", "r²SCAN single point, 3 runs (12 atoms): from 12 s (64 k-points, spin-polarised) to 21 s (256 k-points, spin-polarised, light settings) on 4 vCPUs (AMD EPYC), summing to 45 s.", "r²SCAN single point, 7 runs (spin-polarised): from 12 s to 47 s (both of those: 24 atoms, 128 k-points, light settings) on 16 vCPUs (AMD EPYC), summing to 2.7 min.", "r²SCAN relaxation, 3 runs (spin-polarised, 5 steps): from 11 s (12 atoms, 256 k-points) to 20 s (24 atoms, 128 k-points) on 16 vCPUs (AMD EPYC), summing to 51 s.", "r²SCAN single point, 4 runs (12 atoms, 256 k-points, spin-polarised, light settings): 41 s to 2.3 min each on 4 vCPUs (AMD EPYC), summing to 4.5 min.", "r²SCAN single point, 5 runs (spin-polarised, light settings): from 19 s (24 atoms, 128 k-points) to 3.0 min (12 atoms, 256 k-points) on 16 vCPUs (AMD EPYC), summing to 5.6 min.", "r²SCAN single point with band energies (12 atoms, 784 k-points, bands at 154 k-points, spin-polarised): 26 s on 16 vCPUs (AMD EPYC).", "r²SCAN single point, 8 runs (12 atoms): from 13 s to 32 s (both of those: 256 k-points, spin-polarised, light settings) on 4 vCPUs, summing to 2.4 min.", "r²SCAN single point, 11 runs (spin-polarised): from 10 s (12 atoms, 256 k-points, light settings) to 92 s (12 atoms, 640 k-points) on 16 vCPUs, summing to 6.0 min.", "r²SCAN single point (120 atoms, 64 k-points, spin-polarised): 41 min on 32 vCPUs (Intel Xeon).", "r²SCAN relaxation, 3 runs (spin-polarised): from 12 s (12 atoms, 256 k-points, 5 steps) to 48 s (24 atoms, 128 k-points, 4 steps) on 16 vCPUs, summing to 1.8 min.", "r²SCAN relaxation (120 atoms, 32 k-points, spin-polarised, 4 steps): 11 min on 32 vCPUs (Intel Xeon).", "r²SCAN single point with band energies (12 atoms, 784 k-points, bands at 154 k-points, spin-polarised): 25 s on 16 vCPUs (AMD EPYC).", "The learned potential PET-OMat, relaxations of the shaken end members, with the choice of their supercell (120 atoms): 50 s on 4 vCPUs (AMD EPYC).", "icet and the learned potential PET-OMat, search for a special quasirandom structure, and its relaxation to start DFT from (120 atoms): 33 s on 4 vCPUs (AMD EPYC).", "Together these used 33 vCPU-hours.", "Its runs, timed or not, include those on its pure end members."]}}